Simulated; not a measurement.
{"formula": "Tl2Nb3Br9", "space_group": "C2/m", "property": "dielectric response", "method": {"name": "r²SCAN perturbation theory for the field, and r²SCAN+rVV10 finite displacements for the vibrations, at 0 K", "program": "dft", "known_error": "In our tests against measurements, in r²SCAN, electronic permittivities over 5, in transition metals' compounds, were typically 16% too high (12 crystals), and static ones under 20 in those compounds were 13% off (10, mostly measured at room temperature)."}, "notes": ["In our tests on crystals that have gaps under 1.5 eV and no Pb or Bi, the electronic permittivity was up to 40% off.", "The indices and the reflectance, at normal incidence, hold well below the gap and above the vibrations, and the polarisability is by Clausius and Mossotti's relation. A single permittivity is a mean over directions, and the single index and the reflectance follow from the mean electronic permittivity. The principal indices are listed lowest first, and the birefringence is their spread.", "Tensors have x along a and y in the plane of a and b, and a Born tensor is that of the atom at its site's listed position, with a row for each direction of the field. An element's sites are numbered in the structure's order.", "The listed frequencies are harmonic, at Γ and transverse, with each degenerate set given once. Stability away from Γ wasn't calculated.", "The values leave out spin–orbit coupling."], "caution": "Some of these results are doubtful; see the notes after them.", "structure": {"cell": {"a": 11.175, "b": 16.192, "c": 10, "beta": 117.56}, "sites": [["Tl", "8j", 0.097, 0.1541, 0.3353], ["Nb", "4i", 0.3978, 0, 0.1311], ["Nb", "8j", 0.1304, 0.4092, 0.1392], ["Br", "4g", 0, 0.2767, 0], ["Br", "4i", 0.1752, 0, 0.6578], ["Br", "4i", 0.258, 0, 0.3016], ["Br", "8j", 0.0356, 0.3881, 0.3299], ["Br", "8j", 0.1936, 0.2161, 0.6736], ["Br", "8j", 0.2167, 0.1126, 0.9906]], "relaxed_in": "r²SCAN+rVV10", "starting_structure": "a measured one from the Crystallography Open Database"}, "values": {"static_permittivity": 9.71, "electronic_permittivity": 5.54, "ionic_permittivity": 4.16, "refractive_index": 2.35, "principal_refractive_indices": [2.349, 2.355, 2.359], "birefringence": 0.01, "reflectance_below_the_gap": 0.163, "electronic_polarisability_Å3_per_formula_unit": 57.7, "static_permittivity_tensor": [[10.0, 0, 0.03], [0, 9.68, 0], [0.03, 0, 9.44]], "electronic_permittivity_tensor": [[5.54, 0, -0.01], [0, 5.56, 0], [-0.01, 0, 5.53]], "born_charges_e": [{"site": "Tl", "mean": 2.05, "tensor": [[2.28, -0.23, 0.09], [0.02, 1.96, -0.05], [0, 0.08, 1.9]]}, {"site": "Nb1", "mean": 2.05, "tensor": [[2.66, 0, -0.91], [0, 1.47, 0], [-0.91, 0, 2.03]]}, {"site": "Nb2", "mean": 1.76, "tensor": [[1.37, -0.46, 0.36], [-0.48, 2.11, -0.67], [0.47, -0.8, 1.81]]}, {"site": "Br1", "mean": -0.9, "tensor": [[-0.12, 0, -0.12], [0, -2.04, 0], [-0.14, 0, -0.53]]}, {"site": "Br2", "mean": -0.95, "tensor": [[-0.77, 0, -0.76], [0, -0.59, 0], [-0.88, 0, -1.5]]}, {"site": "Br3", "mean": -1.51, "tensor": [[-2.37, 0, 0.99], [0, -1.14, 0], [1.07, 0, -1.04]]}, {"site": "Br4", "mean": -0.77, "tensor": [[-0.45, -0.1, 0.33], [-0.06, -0.73, 0.73], [0.31, 0.8, -1.13]]}, {"site": "Br5", "mean": -1.56, "tensor": [[-1.47, -0.14, -0.3], [-0.1, -1.57, 0.58], [-0.21, 0.43, -1.63]]}, {"site": "Br6", "mean": -0.83, "tensor": [[-1.43, 0.66, -0.08], [0.82, -0.63, 0.22], [-0.14, 0.23, -0.43]]}], "infrared_active_frequencies_cm-1": [34, 37, 38, 42, 47, 47, 70, 72, 77, 85, 90, 95, 96, 97, 99, 103, 105, 106, 119, 122, 126, 126, 131, 132, 158, 160, 164, 165, 165, 166, 208, 209, 210, 249, 255, 257, 258, 262, 264], "permittivity_that_each_adds": [0.09, 0.25, 0.72, 0.65, 0.65, 0.04, 0.03, 0.02, 0.05, 0.03, 0.15, 0.15, 0.01, 0.11, 0.04, 0.03, 0.02, 0.05, 0.11, 0.07, 0.01, 0.04, 0.17, 0.0, 0.01, 0.0, 0.0, 0.0, 0.0, 0.0, 0.19, 0.18, 0.19, 0.0, 0.01, 0.01, 0.03, 0.02, 0.02], "other_optical_frequencies_cm-1": [25, 31, 31, 35, 38, 44, 45, 47, 52, 69, 81, 85, 89, 97, 97, 99, 100, 101, 105, 107, 119, 120, 123, 125, 128, 129, 133, 140, 153, 154, 168, 171, 183, 193, 200, 223, 224, 224, 267, 280, 289, 290], "highest_polar_longitudinal_frequency_cm-1": 266}, "ground_state": {"method": "r²SCAN+rVV10", "program": "dft", "energy_above_hull_meV_per_atom": 0, "magnetic_order": "none"}, "notes_on_the_results": {"notes": ["The least direct gap is only 1.11 eV in r²SCAN+rVV10, whose gaps are usually too narrow, so the electronic permittivity and the figures that grow with it may be too large. In our tests r²SCAN's ε∞ was 7% above measurement in GaAs, but 29% in Cu₂O, whose band edge has d states.", "Of the 4.16 that the ions add to the mean permittivity, 0.72 comes from the vibration at 38 cm⁻¹ (kinetic energy 65% Tl, 25% Br and 10% Nb), 0.65 from that at 47 cm⁻¹ (74% Tl and 19% Br) and 0.65 from that at 42 cm⁻¹ (60% Tl and 30% Br). The lowest vibration that adds 0.1 or more is at 37 cm⁻¹ (82% Tl and 15% Br), and adds 0.25. The polar vibrations' mean frequency, weighted by what each adds and taken over inverse squares, is 52 cm⁻¹.", "The lowest optical vibration's kinetic energy is 68% Tl and 29% Br, and the highest one's 74% Nb and 26% Br.", "The structure's symmetry forbids piezoelectricity.", "The remaining notes are on the crystal's structure and ground state.", "At its size, the gap in r²SCAN+rVV10 is typically 20 to 40% too narrow, by our tests, and can be under half the real one."]}, "run_times": {"this_property": ["r²SCAN+rVV10 finite-difference Γ-point phonons with their ground state (28 atoms, 36 k-points): 17 min on 16 vCPUs (Intel Xeon).", "r²SCAN DFPT permittivity and Born charges with their ground state (28 atoms, 36 k-points, further k-points of its own for the field's response): 2.0 min on 16 vCPUs (Intel Xeon).", "Together these used 4.9 vCPU-hours."]}}